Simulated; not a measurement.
{"formula": "Cu8Ag", "space_group": "Immm", "property": "electric field gradients and quadrupole couplings", "method": {"name": "r²SCAN", "program": "dft", "known_error": "In our tests on 74 crystals, 83 quadrupole couplings of various elements lay typically 10% from the measured ones, and within 25% four times in five, though small ones can be far off."}, "notes": ["The gradients are for atoms at rest. Vzz is the tensor's principal value of largest size. A coupling is the size of eQVzz/h, for the isotope's tabulated quadrupole moment Q (Stone, IAEA, INDC(NDS)-0833, 2021). A site's number counts its element's sites in the structure's order."], "caution": "Some of these results are doubtful; see the notes after them.", "values": {"sites": {"Cu1": {"Vzz_1e21_V_per_m2": -0.31, "asymmetry": 0.85, "Vzz_axis": "along b", "isotope": "63Cu", "quadrupole_coupling_size_MHz": 1.63, "highest_NQR_line_MHz": 0.909}, "Cu2": {"Vzz_1e21_V_per_m2": 0.02}, "Cu3": {"Vzz_1e21_V_per_m2": -0.27, "asymmetry": 0.21, "Vzz_axis": "along c (towards a neighbouring Cu)", "isotope": "63Cu", "quadrupole_coupling_size_MHz": 1.41, "highest_NQR_line_MHz": 0.71}, "Cu4": {"Vzz_1e21_V_per_m2": -0.13, "asymmetry": 0.89, "Vzz_axis": "along b", "isotope": "63Cu", "quadrupole_coupling_size_MHz": 0.71, "highest_NQR_line_MHz": 0.399}, "Ag": {"Vzz_1e21_V_per_m2": 2.55, "asymmetry": 0.22}}}, "structure": {"cell": {"a": 2.611, "b": 3.518, "c": 23.786}, "sites": [["Cu", "4i", 0, 0, 0.117], ["Cu", "4i", 0, 0, 0.2234], ["Cu", "4i", 0, 0, 0.3295], ["Cu", "4i", 0, 0, 0.4348], ["Ag", "2a", 0, 0, 0]], "relaxed_in": "r²SCAN", "starting_structure": "a calculated one from the Open Quantum Materials Database"}, "ground_state": {"method": "r²SCAN", "program": "dft", "energy_above_hull_meV_per_atom": 45, "magnetic_order": "none"}, "notes_on_the_results": {"notes": ["At Cu2, a coarser mesh of k-points changes the gradient by 125%.", "At Cu3, a coarser mesh of k-points changes the gradient by 12%.", "At Cu4, a coarser mesh of k-points changes the gradient by 15%.", "By Löwdin's projections, Cu1's d orbitals hold 9.81 electrons, and dxy + dx²−y² − (dxz + dyz)/2 − dz² is 0.00, with z along the axis of Vzz; Cu3's d orbitals hold 9.80 electrons, and dxy + dx²−y² − (dxz + dyz)/2 − dz² is 0.00, with z along the axis of Vzz; Cu4's d orbitals hold 9.82 electrons, and dxy + dx²−y² − (dxz + dyz)/2 − dz² is 0.00, with z along the axis of Vzz. These counts move charge from anions to cations, so they compare only between sites with like neighbours, and to about 0.03 electron. A positive imbalance makes Vzz more positive, but uneven p orbitals, which aren't counted, often outweigh it.", "At Ag, a coarser mesh of k-points may change the gradient by up to a quarter, or by 0.04 × 10²¹ V/m² where it is small.", "At Cu2 the asymmetry comes out as 0.16, with Vzz along a (towards a neighbouring Cu), and 63Cu's coupling and highest NQR line as 0.105 and 0.053 MHz. Only Vzz is given as a value, and it shows only that the gradient is near zero, since in a metal so small a one may be mostly the k-mesh's noise.", "Where the asymmetry is near 1, Vzz's sign and axis say little."]}, "run_times": {"this_property": ["r²SCAN single point with electric field gradients, 2 runs (9 atoms): 29 s (1,920 k-points) and 44 s (3,840 k-points) on 16 vCPUs (Intel Xeon).", "r²SCAN single point (9 atoms, 960 k-points): 40 s on 4 vCPUs (AMD EPYC).", "Together these used 22 vCPU-minutes."]}}